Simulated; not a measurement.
{"formula": "La3Te2S", "space_group": "P-3m1", "property": "electric field gradients and quadrupole couplings", "method": {"name": "r²SCAN+rVV10", "program": "dft", "known_error": "In our tests on 74 crystals, 83 quadrupole couplings of various elements lay typically 10% from the measured ones, and within 25% four times in five, though small ones can be far off."}, "notes": ["The gradients are for atoms at rest. Vzz is the tensor's principal value of largest size. A coupling is the size of eQVzz/h, for the isotope's tabulated quadrupole moment Q (Stone, IAEA, INDC(NDS)-0833, 2021). A site's number counts its element's sites in the structure's order.", "Spin–orbit coupling is left out, which can move the gradients at and beside Te. In our tests it moved some heavy elements' by next to nothing, and Bi's in Bi₂Se₃ by over half."], "caution": "Some of these results are doubtful; see the notes after them.", "values": {"sites": {"La1": {"Vzz_1e21_V_per_m2": -1.88, "asymmetry": 0.0, "Vzz_axis": "along c", "isotope": "139La", "quadrupole_coupling_size_MHz": 9.35, "highest_NQR_line_MHz": 2.0}, "La2": {"Vzz_1e21_V_per_m2": 1.69, "asymmetry": 0.0, "Vzz_axis": "along c", "isotope": "139La", "quadrupole_coupling_size_MHz": 8.43, "highest_NQR_line_MHz": 1.81}, "Te": {"Vzz_1e21_V_per_m2": 2.52, "asymmetry": 0.0}, "S": {"Vzz_1e21_V_per_m2": -0.57, "asymmetry": 0.0, "isotope": "33S", "quadrupole_coupling_size_MHz": 0.949, "highest_NQR_line_MHz": 0.475}}}, "structure": {"cell": {"a": 4.377, "c": 11.103}, "sites": [["La", "1a", 0, 0, 0], ["La", "2d", "1/3", "2/3", 0.3611], ["Te", "2d", "1/3", "2/3", 0.821], ["S", "1b", 0, 0, 0.5]], "relaxed_in": "r²SCAN+rVV10", "starting_structure": "a calculated one from the Open Quantum Materials Database"}, "ground_state": {"method": "r²SCAN+rVV10", "program": "dft", "energy_above_hull_meV_per_atom": 22, "magnetic_order": "none"}, "notes_on_the_results": {"notes": ["At Te and S, a coarser mesh of k-points may change the gradient by up to a quarter, or by 0.04 × 10²¹ V/m² where it is small."]}, "run_times": {"this_property": ["r²SCAN+rVV10 single point with electric field gradients, 2 runs (6 atoms): 8 s (2,888 k-points) and 9 s (1,125 k-points) on 16 vCPUs (AMD EPYC)."]}}